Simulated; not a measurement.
{"material": "amorphous Lu₀.₅Sr₀.₅O₀.₉₁N₀.₂₃ on 4H-SiC", "family": "amorphous insulators on GaN and silicon carbide", "design": {"channel": "4H-SiC", "host": "Lu", "guest": "Sr", "share": 0.5, "nitrogen": 0.2}, "what": "one cell of amorphous Lu₀.₅Sr₀.₅O₀.₉₁N₀.₂₃", "formula": "Lu23Sr23N11O41", "method": "Quenched from the melt with the learned potential PET-MAD, which also gave the vibrations, and relaxed with its cell in r²SCAN (our DFT code). The gap with vibrations is from one snapshot, so its difference from the gap at rest is noisy. A gap is at Γ. It passes over one filled level for every 20 anions, and up to as many empty ones that are spread over fewer than ten atoms. The optical permittivity is from r²SCAN in VASP.", "check_against_measurements": {"summary": "Barriers for holes were compared with 18 photoemission values from three groups, mostly of simple oxides on GaN. A change of insulator within one group's values was 0.63 eV off, against 1.03 eV for predicting no change, but among the metal oxides alone it was hardly better than predicting no change. Barriers for electrons failed the same check (1.6 eV off, no better than no change), and oxynitrides, the interface's own dipole and the other properties are unchecked.", "properties": {"barrier for holes": {"bar": "missed, with an error in a change of 0.63 eV, where 0.5 was allowed and predicting no change gives 1.03", "least_change_taken_as_resolved": "0.65 eV"}}, "failed": {"barrier for electrons": "an error in a change of 1.63 eV, against a bar of 0.50 and 1.60 for predicting no change"}}, "known_limit": "Against 12 measured cases on GaN and SiC, ten of this method's conduction edges were within about 0.8 eV, as often high as low. MgO's was about 3 eV too low, and that of an oxide of Al and Ti 1.5 eV too high. So a change in the barrier for electrons between insulators was no better than predicting none.", "caveats": ["By our own rule, a cell is partly crystallised if its cations' strongest Bragg peak is over half a perfect crystal's. Glassy ones have 0.15 to 0.4 of it, and some lie between.", "The hybrid's gaps of these glasses can miss those of real films by about 2 eV either way. Silica's is 9.9 eV against a measured 8.9 (Afanas'ev and Stesmans, 2000), and MgO's barriers on GaN are 2.3 eV for holes and 0.1 for electrons, against a measured 1.2 and 2.8 (Supardan and colleagues, 2019)."], "quench_ps": 14.1, "partly_crystallised": false, "density_g_cm3": 6.331, "optical_permittivity_zz": 3.816, "gap_ev": {"r2scan": 1.619, "hse06": 2.294, "dielectric_dependent_pbe0": 3.083, "dielectric_dependent_pbe0_with_vibrations": 3.282}, "cations": {"Lu": {"anions_around": 4.696, "median_bond_angstrom": 2.174}, "Sr": {"anions_around": 5.13, "median_bond_angstrom": 2.548}}, "largest_force_left_ev_angstrom": 0.031, "structure_from_learned_potential": {"lattice_angstrom": [[12.153, 0.0, 0.0], [0.0, 12.153, 0.0], [0.0, 0.0, 12.153]], "sites_fractional": [["O", 0.8587, 0.3297, 0.9501], ["O", 0.3908, 0.5855, 0.5223], ["O", 0.275, 0.5201, 0.1637], ["N", 0.5264, 0.9338, 0.5552], ["Lu", 0.4873, 0.4847, 0.9344], ["Sr", 0.8332, 0.5319, 0.2883], ["O", 0.9057, 0.603, 0.4723], ["Lu", 0.0712, 0.2835, 0.2724], ["Lu", 0.0312, 0.3978, 0.9643], ["O", 0.559, 0.8839, 0.2044], ["O", 0.105, 0.5488, 0.0014], ["Lu", 0.101, 0.5273, 0.1903], ["O", 0.2747, 0.9839, 0.014], ["O", 0.865, 0.0648, 0.7749], ["O", 0.1188, 0.1645, 0.3944], ["Lu", 0.0744, 0.6423, 0.4691], ["Sr", 0.9719, 0.2292, 0.7745], ["O", 0.7748, 0.9599, 0.3205], ["Lu", 0.0895, 0.7754, 0.248], ["Sr", 0.2756, 0.9528, 0.811], ["N", 0.0226, 0.9406, 0.197], ["O", 0.7314, 0.1438, 0.0902], ["Sr", 0.7312, 0.0001, 0.6414], ["N", 0.4707, 0.3259, 0.0367], ["Sr", 0.7627, 0.0114, 0.9293], ["Lu", 0.7029, 0.8059, 0.2454], ["Sr", 0.8714, 0.8339, 0.4537], ["O", 0.7812, 0.4747, 0.6662], ["Lu", 0.867, 0.155, 0.4321], ["O", 0.9808, 0.4439, 0.801], ["Sr", 0.5851, 0.023, 0.3676], ["Sr", 0.0036, 0.4359, 0.5996], ["Sr", 0.5563, 0.2461, 0.8493], ["Lu", 0.1236, 0.9157, 0.0355], ["Lu", 0.8597, 0.0154, 0.1849], ["Sr", 0.5616, 0.5532, 0.193], ["Sr", 0.4552, 0.1167, 0.6309], ["N", 0.849, 0.6316, 0.9046], ["Lu", 0.8047, 0.4709, 0.8455], ["N", 0.6248, 0.9009, 0.8266], ["O", 0.4346, 0.4295, 0.3053], ["Sr", 0.5855, 0.7956, 0.0117], ["Lu", 0.3339, 0.5674, 0.3524], ["Lu", 0.3501, 0.3697, 0.1688], ["Lu", 0.1858, 0.168, 0.5528], ["O", 0.129, 0.2673, 0.9137], ["O", 0.8909, 0.2683, 0.561], ["O", 0.0895, 0.8672, 0.8728], ["O", 0.7086, 0.7123, 0.3974], ["O", 0.9106, 0.184, 0.2562], ["O", 0.6967, 0.1726, 0.4689], ["N", 0.2287, 0.2482, 0.1968], ["O", 0.9744, 0.6557, 0.1974], ["O", 0.1761, 0.6407, 0.3249], ["O", 0.6258, 0.4397, 0.8481], ["Lu", 0.7455, 0.5959, 0.5368], ["Lu", 0.5872, 0.2416, 0.1465], ["O", 0.9496, 0.0184, 0.4887], ["O", 0.3776, 0.1683, 0.808], ["Sr", 0.5229, 0.7362, 0.4613], ["O", 0.3467, 0.1987, 0.4875], ["N", 0.2638, 0.971, 0.339], ["O", 0.7005, 0.3658, 0.192], ["Sr", 0.3625, 0.8585, 0.2004], ["Sr", 0.0046, 0.9404, 0.6954], ["Sr", 0.0417, 0.6456, 0.8241], ["O", 0.6729, 0.4522, 0.4688], ["Sr", 0.2806, 0.8759, 0.5258], ["Sr", 0.2801, 0.6387, 0.9979], ["O", 0.8473, 0.837, 0.6407], ["O", 0.0629, 0.4415, 0.3482], ["O", 0.7958, 0.8785, 0.0838], ["O", 0.5745, 0.2825, 0.651], ["N", 0.7257, 0.659, 0.1525], ["O", 0.1941, 0.778, 0.1112], ["O", 0.1253, 0.2863, 0.6509], ["Lu", 0.0859, 0.9922, 0.3617], ["Lu", 0.8618, 0.7067, 0.063], ["O", 0.4851, 0.1772, 0.273], ["N", 0.1317, 0.6129, 0.6292], ["Sr", 0.5181, 0.3105, 0.4275], ["N", 0.3488, 0.7917, 0.7113], ["Lu", 0.7286, 0.3258, 0.5773], ["O", 0.0705, 0.8164, 0.4252], ["Lu", 0.52, 0.8276, 0.6982], ["Lu", 0.3088, 0.1421, 0.3203], ["Sr", 0.5357, 0.4917, 0.6678], ["Lu", 0.8364, 0.2898, 0.1183], ["N", 0.3733, 0.5088, 0.8016], ["O", 0.617, 0.6779, 0.6384], ["O", 0.1912, 0.0163, 0.6336], ["O", 0.987, 0.3857, 0.142], ["Lu", 0.3031, 0.6239, 0.6728], ["Sr", 0.2846, 0.1752, 0.9999], ["O", 0.4809, 0.6302, 0.0234], ["Sr", 0.7535, 0.7432, 0.7743], ["Sr", 0.2594, 0.3369, 0.781], ["O", 0.4349, 0.6863, 0.2945]]}, "structure_after_r2scan": {"lattice_angstrom": [[12.322, 0.056, -0.097], [0.056, 11.956, 0.101], [-0.097, 0.101, 12.197]], "sites_fractional": [["O", 0.8626, 0.3221, 0.9509], ["O", 0.391, 0.5838, 0.5221], ["O", 0.2768, 0.5204, 0.1643], ["N", 0.5477, 0.9448, 0.5509], ["Lu", 0.4902, 0.4827, 0.9358], ["Sr", 0.841, 0.5289, 0.289], ["O", 0.9036, 0.6017, 0.4729], ["Lu", 0.0715, 0.2886, 0.2739], ["Lu", 0.0308, 0.3943, 0.967], ["O", 0.5552, 0.8866, 0.1999], ["O", 0.1097, 0.5459, 0.9992], ["Lu", 0.1048, 0.5331, 0.1848], ["O", 0.2762, 0.979, 0.0118], ["O", 0.8709, 0.0603, 0.7744], ["O", 0.0775, 0.1734, 0.4097], ["Lu", 0.0741, 0.6305, 0.4594], ["Sr", 0.9767, 0.2249, 0.7751], ["O", 0.7818, 0.9493, 0.3142], ["Lu", 0.088, 0.7804, 0.2456], ["Sr", 0.2761, 0.9533, 0.8066], ["N", 0.0238, 0.9471, 0.1881], ["O", 0.73, 0.1438, 0.0905], ["Sr", 0.7396, 0.0067, 0.632], ["N", 0.4671, 0.3211, 0.0371], ["Sr", 0.7631, 0.0163, 0.9254], ["Lu", 0.6983, 0.8046, 0.2457], ["Sr", 0.8708, 0.8259, 0.4562], ["O", 0.78, 0.4754, 0.6699], ["Lu", 0.8854, 0.1638, 0.4377], ["O", 0.9812, 0.4423, 0.8036], ["Sr", 0.6049, 0.0273, 0.3684], ["Sr", 0.9986, 0.4399, 0.6084], ["Sr", 0.5478, 0.238, 0.8475], ["Lu", 0.1243, 0.914, 0.0304], ["Lu", 0.858, 0.0147, 0.1807], ["Sr", 0.5656, 0.5537, 0.1963], ["Sr", 0.4475, 0.1104, 0.6279], ["N", 0.8499, 0.6292, 0.9071], ["Lu", 0.8046, 0.4672, 0.8482], ["N", 0.623, 0.9079, 0.827], ["O", 0.4387, 0.4286, 0.3049], ["Sr", 0.5817, 0.8036, 0.0102], ["Lu", 0.337, 0.5673, 0.3517], ["Lu", 0.3522, 0.3676, 0.1719], ["Lu", 0.1803, 0.1711, 0.5495], ["O", 0.1305, 0.2632, 0.9188], ["O", 0.8932, 0.268, 0.5771], ["O", 0.0955, 0.8606, 0.8692], ["O", 0.7008, 0.7148, 0.4004], ["O", 0.911, 0.1854, 0.2522], ["O", 0.7117, 0.1779, 0.4654], ["N", 0.2303, 0.2472, 0.2101], ["O", 0.9769, 0.6585, 0.1955], ["O", 0.1824, 0.6459, 0.3227], ["O", 0.6268, 0.4344, 0.8508], ["Lu", 0.7428, 0.5971, 0.5368], ["Lu", 0.5878, 0.2392, 0.1462], ["O", 0.9395, 0.012, 0.4956], ["O", 0.3709, 0.1658, 0.8065], ["Sr", 0.5185, 0.7438, 0.4631], ["O", 0.3394, 0.2013, 0.4849], ["N", 0.2522, 0.9739, 0.3425], ["O", 0.6968, 0.3658, 0.1907], ["Sr", 0.36, 0.8583, 0.2033], ["Sr", 0.0025, 0.9352, 0.6933], ["Sr", 0.039, 0.6472, 0.8253], ["O", 0.6715, 0.451, 0.4715], ["Sr", 0.2503, 0.8628, 0.5245], ["Sr", 0.283, 0.6383, 0.9968], ["O", 0.8477, 0.828, 0.644], ["O", 0.0638, 0.4507, 0.3487], ["O", 0.7926, 0.8802, 0.0778], ["O", 0.575, 0.2745, 0.6487], ["N", 0.7304, 0.6559, 0.1575], ["O", 0.1933, 0.775, 0.1103], ["O", 0.1265, 0.2878, 0.6532], ["Lu", 0.0787, 0.9982, 0.3559], ["Lu", 0.8596, 0.7086, 0.064], ["O", 0.4899, 0.175, 0.276], ["N", 0.1351, 0.6179, 0.6222], ["Sr", 0.5231, 0.3103, 0.4298], ["N", 0.355, 0.7997, 0.6962], ["Lu", 0.7297, 0.3221, 0.5812], ["O", 0.0651, 0.816, 0.4201], ["Lu", 0.5254, 0.8354, 0.6927], ["Lu", 0.3214, 0.1377, 0.3225], ["Sr", 0.5373, 0.4914, 0.67], ["Lu", 0.834, 0.2908, 0.1201], ["N", 0.3763, 0.5098, 0.8021], ["O", 0.6154, 0.679, 0.6379], ["O", 0.1839, 0.0168, 0.6321], ["O", 0.9848, 0.3914, 0.1442], ["Lu", 0.3062, 0.6264, 0.6699], ["Sr", 0.286, 0.173, 0.0042], ["O", 0.4826, 0.6307, 0.0251], ["Sr", 0.7488, 0.7434, 0.7768], ["Sr", 0.256, 0.3398, 0.7837], ["O", 0.4364, 0.6879, 0.2954]]}, "run_times": ["r²SCAN and HSE06 on the channel's crystal in our DFT code (8 atoms): 8 s on 16 vCPUs (Intel Xeon).", "melt, quench and vibrations of the glass with PET-MAD, 6 runs (98 atoms): 769 to 1,859 s each on 4 vCPUs (AMD EPYC, Intel Xeon).", "r²SCAN relaxation of the glass in our DFT code, 6 runs (98 atoms): 240 to 735 s each on 16 vCPUs (AMD EPYC).", "levels of the glass in our DFT code, once with HSE06 and twice with dielectric-dependent PBE0, 6 runs (98 atoms): 498 to 1,019 s each on 16 vCPUs (AMD EPYC, Intel Xeon).", "melt and quench of the insulator on the channel with PET-MAD, 10 runs (273 atoms): 699 to 1,386 s each on 16 vCPUs (AMD EPYC, Intel Xeon).", "r²SCAN relaxation of the stack in our DFT code, 10 runs (369 atoms): 348 to 1,067 s each on 16 vCPUs (AMD EPYC, Intel Xeon)."]}